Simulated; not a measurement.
{"formula": "Sr2Pd3InGe4", "space_group": "P-4m2", "property": "optical response and colour of a metal", "method": {"name": "r²SCAN", "program": "dft", "known_error": "In our tests on 21 metals, its reflectance near 633 nm missed the measured one by 4 percentage points in the median, but by 19 to 28 in copper, TiN and AuAl₂, and in an earlier test by 38 in VN."}, "notes": ["The spectrum is that of independent particles, without local fields or spin–orbit coupling. The free electrons' damping isn't calculated, but taken as 0.1 eV. The transitions between bands are smeared by 0.1 eV, and their lifetimes, which would smooth peaks and dips, are left out.", "A reflectance is a flat surface's at normal incidence, and the colour is that of its mirror reflection in daylight. They and ε are means over polarisations. The film is free-standing and has that mean ε, and the sunlight is AM1.5G. The sphere is far smaller than the wavelength, and a value for a range is a mean over photon energy.", "The lowest plasmon is taken as the first energy at which ε₁ rises through zero with an ε₂ under 2, or under 5 if that zero is sharp. The strongest peak of energy loss can lie far higher. Over 8 eV ε₁ often grazes zero, so the plasmon can be many eV wide, and another zero could have counted. Its energy hasn't been tested against measurement."], "values": {"unscreened_plasma_energy_of_free_electrons_eV": 4.78, "least_unscreened_plasma_energy_over_polarisations_eV": 3.57, "polarisation_of_plasmon_and_onset": "across c", "lowest_plasmon_eV": 12.92, "interband_onset_eV": null, "reflectance_percent": {"450 nm": 40, "550 nm": 52, "633 nm": 56, "650 nm": 56}, "permittivity_at_633_nm": {"ε1": -5.0, "ε2": 13}, "interband_ε2": {"0.5 eV": 77, "0.75 eV": 41, "1 eV": 23, "1.25 eV": 21, "1.5 eV": 16, "2 eV": 12, "3 eV": 8.7, "5 eV": 7.2}, "plasmonic_quality_−ε1/ε2_at_633_nm": 0.4, "colour_CIELAB": {"L*": 77, "a*": 2, "b*": 13, "C*": 13}, "sunlight_absorbed_by_an_opaque_piece_percent": 39, "daylight_through_a_10_nm_film_percent": 40, "width_of_hyperbolic_range_eV": 0.0, "absorption_of_a_small_sphere_in_water_um2_per_um3": {"400 to 700 nm": 25, "700 to 1350 nm": 6.5}, "mean_interband_ε2_from_800_to_2500_nm": 32}, "structure": {"cell": {"a": 4.375, "c": 10.807}, "sites": [["Sr", "2g", 0, 0.5, 0.2592], ["Pd", "1a", 0, 0, 0], ["Pd", "2g", 0, 0.5, 0.6199], ["In", "1b", 0.5, 0.5, 0], ["Ge", "1c", 0.5, 0.5, 0.5], ["Ge", "1d", 0, 0, 0.5], ["Ge", "2g", 0, 0.5, 0.8514]], "relaxed_in": "r²SCAN", "starting_structure": "a calculated one from the Alexandria database"}, "ground_state": {"method": "r²SCAN", "program": "dft", "energy_above_hull_meV_per_atom": 34, "magnetic_order": "none"}, "notes_on_the_results": {"notes": ["The free electrons' plasma energy is 4.78 eV (5.3 across c and 3.6 along c). The plasmon is given for light polarised across c, where the crystal conducts best. That polarisation's ε₁ first rises through zero at 3.41 eV, but with an ε₂ of 7.4 that is too damped to count as a plasmon. The lowest zero that is sharp, or has little loss, is the plasmon at 12.92 eV.", "For light polarised across c, the ε₂ of the transitions between bands is already over 1 at 0.3 eV, the lowest energy that is looked at, so no onset is given. A clear window, in which it stays under 1 just above the plasmon, is looked for only where the plasmon lies under 5 eV.", "At 633 nm, depending on the polarisation, it reflects 54% across c and 61% along c, a contrast of 7 points.", "Between 0.5 and 5 eV, a small sphere of it in water absorbs with its most prominent peak at 2.44 eV, where its cross-section for each volume is 32 μm² per μm³ and ε is −2.2 + 5.6i for the polarisation that absorbs most. By 5 eV that cross-section has risen further, to 65. The sphere's plasmon needs ε₁ near −3.5 and a small ε₂.", "From 2.55 eV to 3.41 eV, ε₁ is negative for one polarisation and positive for another, and that is the widest of several such stretches. But to count as hyperbolic it has to be larger in size than ε₂ in both, and no such range is 0.05 eV wide. Within that stretch it comes nearest at 3.00 eV, where ε is −1.6 + 8.8i across c and 3.7 + 8.7i along c."]}, "run_times": {"this_property": ["r²SCAN single point with independent-particle optics (10 atoms, 294 k-points, 147-point k-mesh for the optics, 159 bands, k·p interpolation between the k-points): 62 s on 4 vCPUs (AMD EPYC)."]}}